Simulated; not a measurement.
{"formula": "YMn2C2", "space_group": "Fddd", "property": "magnetic ordering temperature, exchange couplings and magnons", "method": {"name": "r²SCAN linear response, with a classical Monte Carlo", "program": "The DFT code and UppASD 6.0.2"}, "notes": ["The spins are turned slightly, with all the electrons free to relax, and the energy is mapped on E = −Σ J e·e over pairs of unit vectors, so a positive J favours parallel spins.", "The model leaves out anisotropy, which can hold a collinear order against a small gain.", "The Curie–Weiss temperature is much rougher than an ordering temperature, and can have the wrong sign where couplings compete.", "A coupling's neighbours are the number of such pairs that an atom of its first site has, on average.", "The remaining notes are on the crystal's structure and ground state.", "r²SCAN can give a metal moments that are too large, or that the real one lacks, and can choose the wrong order."], "caution": "Some of these results are doubtful; see the notes after them.", "values": {"neel_temperature_K": null, "mean_field_temperature_K": null, "curie_weiss_temperature_K": -106, "model_keeps_the_order": false, "magnon_bandwidth_meV": null, "mean_spins_with_what_they_induce_μB": {"Mn": 1.96}, "chief_couplings": [{"pair": "Mn–Mn", "distance_Å": 2.38, "neighbours": 1, "spins": "opposed", "J_meV": -57.3}, {"pair": "Mn–Mn", "distance_Å": 2.67, "neighbours": 2, "spins": "opposed", "J_meV": 25.2}, {"pair": "Mn–Mn", "distance_Å": 3.46, "neighbours": 4, "spins": "parallel", "J_meV": 9.6}, {"pair": "Mn–Mn", "distance_Å": 3.74, "neighbours": 2, "spins": "opposed", "J_meV": 12.0}, {"pair": "Mn–Mn", "distance_Å": 4.75, "neighbours": 2, "spins": "opposed", "J_meV": -20.4}, {"pair": "Mn–Mn", "distance_Å": 5.42, "neighbours": 4, "spins": "parallel", "J_meV": -10.9}, {"pair": "Mn–Mn", "distance_Å": 6.69, "neighbours": 2, "spins": "opposed", "J_meV": -19.8}]}, "structure": {"origin_choice": 2, "cell": {"a": 6.29, "b": 8.584, "c": 8.828}, "sites": [["Y", "8a", 0.125, 0.125, 0.125], ["Mn", "16g", 0.125, 0.125, 0.49], ["C", "16f", 0.125, 0.426, 0.125]], "relaxed_in": "r²SCAN", "starting_structure": "a calculated one from the Open Quantum Materials Database"}, "ground_state": {"method": "r²SCAN", "program": "dft", "energy_above_hull_meV_per_atom": 69, "magnetic_order": "antiferromagnetic"}, "notes_on_the_results": {"notes": ["In this calculation it is a metal.", "All of one atom's couplings add up to: Mn +78.8 meV. In such a sum each counts as positive where it favours this order. The model fades them out between 12 and 24 Å, and each sum is of the faded ones, though the chief couplings are given whole. Couplings that aren't listed change these sums markedly. In the model, parallel spins lie 53 meV per spin above this order, with the structure held.", "Cooled in UppASD, the model ends in a spiral or canted state, 53 meV per spin below this order. That gain is 57.3% of the cooled state's energy. In that state the Mn–Mn pairs at 5.32 Å that are parallel in this order have a mean cosine of −0.90, and the Mn–Mn pairs at 5.42 Å that are parallel in this order have a mean cosine of −0.90.", "In a classical Monte Carlo (UppASD) the cooled state orders at 448 K, against 717 K in mean field. Since that state isn't the collinear order that was calculated, neither of its temperatures is given as a value. Couplings from small turns may not hold so far from the calculated order, so they suggest only that turning some spins would lower it.", "The response is on a k-mesh of 840 points, with a smearing of 0.1 eV.", "A metal's distant couplings converge slowly. In our test on 142 metals of up to 16 atoms, by the force theorem, a k-mesh 1.5 times as fine, with the couplings faded out by 36 Å, changed the mean-field temperature by a median 1%. It changed those stiffnesses and magnon speeds that we would give as values by a median 3%, and one in ten by over 14%, and it reversed the order's stability against small turns in 9 of the metals."]}, "run_times": {"this_property": ["r²SCAN single point (10 atoms, 5×5×5 k-mesh, spin-polarised, light settings): 10 s on 4 vCPUs (AMD EPYC).", "r²SCAN single point with exchange couplings (10 atoms, 840 k-points, spin-polarised): 18 min on 16 vCPUs (Intel Xeon).", "UppASD, classical Heisenberg Monte Carlo temperature scan with the model's ground state (4 spins and 3,910 couplings per cell, supercells of some thousands of spins): 18 min on 4 vCPUs (Intel Xeon).", "Together these used 6.0 vCPU-hours."]}}